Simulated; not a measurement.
{"defect": "interstitial O", "place": "3.5 Å inside the electrode from interface 1", "stack": "amorphous SiO₂ between Ru(0001) electrodes with 1.1 more O per nm²", "series": ["Interstitial O, in a stack of amorphous SiO₂ between Ru(0001) electrodes with 1.1 more O per nm², by its depth", "Interstitial O inside the electrode, for amorphous SiO₂ between electrodes, by the electrode"], "model": "The clean cell has 185 atoms and an area of 95 Å², with sides of 9.8 and 9.8 Å. It repeats the electrode and the oxide with no vacuum, so it's a shorted capacitor with two interfaces, whose outer planes of metal are 21.1 Å apart. The electrode is 5 atomic planes of hcp Ru(0001). It has r²SCAN's lattice. The oxide has 1 O atom beyond its formula for each interface. The learned potential PET-MAD melted the oxide and cooled it over 19 ps to its bulk's density, with springs that kept the electrode whole, the silica fully bonded and the layers from mixing. r²SCAN took the lowest of 2 such stacks, tried 14 local disturbances on it (none of the last round lowered it by over 0.06 eV), and relaxed its atoms and period. A later switch of two bonds lowered it by 0.7 eV, and is included. It is one model, and a real interface has many structures. A barrier comes from a straight line through the oxide's inner potentials, extended towards the metal, though in a glass they can bend. ", "method": "Plane-wave PAW DFT, with waves that fade out about a cutoff of 510 eV and end at 561, a shifted 2×2×1 k-mesh and 0.2 eV of Gaussian smearing, extrapolated to none. The meta-GGA r²SCAN relaxed all the atoms. The screened hybrid HSE06, the meta-GGA LAK and the GGA PBEsol are single points on its structures. Each functional's last run had a search for lower electronic states, and a free spin unless a note says otherwise. A hybrid gives the oxide the widest gap of these, and is the least suited to the metal. The learned potential PET-MAD tried it in 14 voids of this region, and relaxed 23 more starts around the best. r²SCAN relaxed 5 of the resulting forms. Before r²SCAN's lowest form was chosen, another learned potential relaxed 64 distortions of the best so far, and r²SCAN relaxed 3 of the new forms that it gave. The lattice is the clean stack's. Every formation energy includes r²SCAN's step to a 4×4×1 mesh, which is −0.01 eV. The oxide's band edges are its bulk's in the same functional, lined up by the potential at its inner atoms. A glass's lie in the tails of its bands. The cell is neutral, so any charge on the defect comes from the electrodes, whose Fermi level sets it. Every value is for this cell's 10.5 × 10¹³ defects per cm², with no correction to a lone defect. Inside the oxide that density favours smaller charges, lowers a positive defect's levels and raises a negative one's. No value has vibrations or temperature.", "known_errors": "Against 10 measured barriers for electrons, in stacks with stoichiometric interfaces, HSE06 was 1.34 eV off on average (42% of their size), mostly too low. That failed our check, as it did no better between like cases than predicting no change. Against 8 measured barriers for electrons, in stacks with oxidised interfaces, HSE06 was 0.80 eV off on average (25% of their size), mostly too low. That failed our check, as it did no better between like cases than predicting no change. A defect's shift of the barrier had the measured sign in 9 of 9 cases in HSE06, as a median over sites, though 7 of those medians were under 0.1 eV. No formation energy or size of a shift was checked. Where this model's barriers differ from a real gate's, a defect inside the oxide can take another charge there, and its energy differs by about its charge times that. In r²SCAN, doubling the cell's area (at one k-point) lowered the formation energies of charged defects inside the oxide by 0.07 to 0.21 eV in HfO₂ (four cases, averaging 3.5% of their mean size) and by 0.4 to 0.5 eV in SiO₂ (three, 23%). It moved two in amorphous Al₂O₃ by −0.1 and +0.7 eV, the second of which had rebuilt the small cell's glass, and two at an interface by up to 0.06 eV. A harder search, from other random starts, agreed within 0.02 eV in 22 of 23 sampled cases, and lowered one O vacancy in a glass by 1.4 eV (23%). Both used only PET-MAD. Further starts from another learned potential lowered 5 of 50 cases by over 0.1 eV, by a median of 0.4 eV (19%) and up to 4.8, and the method says whether this case had those. No search annealed, so a lower form can still be missed, above all in a glass.", "notes": ["With a free spin HSE06 makes a false magnet of this electrode (0.32 μB on its average atom), so its values here have no spin."], "conventions": "A formation energy exchanges atoms with O₂ molecules. Edges and peaks count from the Fermi level, and the near atoms' places from the defect, with z rising through the oxide from interface 1 to 2. The barrier runs from the Fermi level to the oxide's conduction edge. The bands' shift fades towards a far electrode because the two are shorted. The barrier's shift follows that of the bands back to the nearer interface, and a positive one raises the electrode's effective work function.", "formation_energy_eV": {"HSE06": 1.16, "LAK": 0.87, "r²SCAN": 0.95, "PBEsol": 0.93}, "electron_barrier_of_the_clean_interface_eV": {"HSE06": 3.34, "LAK": 2.76, "r²SCAN": 3.07, "PBEsol": 2.79}, "shift_of_that_barrier_eV": {"HSE06": -0.08, "LAK": -0.08, "r²SCAN": -0.08, "PBEsol": -0.08}, "agreement_of_the_functionals": {"formation_energy": "the same sign in all, with a spread of 0.29 eV, or 30% of its mean size", "shift_of_the_barrier": "the same sign in all, with a spread of 0.00 eV, or 0% of its mean size"}, "relaxed_structure": {"r²SCAN": {"bonds_angstrom": {"O186": {"Ru47": 1.91, "Ru45": 1.93, "Ru31": 1.93, "Ru34": 1.93}}, "largest_move_of_a_host_atom_angstrom": {"within 5 Å": 0.49, "beyond": 0.33}, "near_atoms_angstrom": {"O186": [0.0, 0.0, 0.0], "Ru47": [0.01, 0.03, 1.91], "Ru45": [1.25, 1.21, -0.82], "Ru31": [0.41, -1.69, -0.83], "Ru34": [-1.68, 0.49, -0.82], "Ru17": [-0.02, 0.0, -2.91], "Ru48": [-0.74, -2.59, 1.49], "Ru58": [2.62, 0.67, 1.48], "Ru59": [1.85, -1.95, 1.52], "Ru51": [-2.63, -0.62, 1.5], "Ru46": [0.75, 2.59, 1.51], "Ru50": [-1.88, 1.95, 1.5], "Ru42": [2.98, -0.85, -0.71], "Ru35": [-2.24, -2.14, -0.71], "Ru33": [-0.74, 3.02, -0.7], "Ru20": [-1.89, 1.98, -2.87], "Ru28": [2.63, 0.66, -2.9]}}}, "other_minima_without_the_electronic_search": {"r²SCAN": [{"eV_higher": 0.08, "bonded_to": "four Ru"}, {"eV_higher": 0.14, "bonded_to": "four Ru"}, {"eV_higher": 0.33, "bonded_to": "six Ru"}, {"eV_higher": 0.43, "bonded_to": "six Ru"}, {"eV_higher": 0.52, "bonded_to": "six Ru"}]}, "electrons": {"HSE06": {"oxide_edges_nearest_the_defect_in_the_clean_stack_eV": {"valence": -4.13, "conduction": 3.34}, "bader_charges": {"O186": -1.0, "Ru47": 0.35, "Ru45": 0.25, "Ru31": 0.24, "Ru34": 0.24}, "their_changes_from_the_clean_stack": {"Ru47": 0.28, "Ru45": 0.25, "Ru31": 0.25, "Ru34": 0.25}, "shift_of_the_oxide's_bands_eV_by_distance_from_that_interface": {"5 Å": -0.06, "8 Å": -0.05, "11 Å": -0.03, "14 Å": -0.01, "17 Å": 0.0}}, "LAK": {"oxide_edges_nearest_the_defect_in_the_clean_stack_eV": {"valence": -3.46, "conduction": 2.76}, "bader_charges": {"O186": -1.02, "Ru47": 0.36, "Ru45": 0.25, "Ru31": 0.24, "Ru34": 0.24}, "their_changes_from_the_clean_stack": {"Ru47": 0.29, "Ru45": 0.26, "Ru31": 0.26, "Ru34": 0.25}, "spin_on_the_near_atoms_muB": 0.0, "shift_of_the_oxide's_bands_eV_by_distance_from_that_interface": {"5 Å": -0.06, "8 Å": -0.05, "11 Å": -0.03, "14 Å": -0.01, "17 Å": 0.0}}, "r²SCAN": {"oxide_edges_nearest_the_defect_in_the_clean_stack_eV": {"valence": -3.29, "conduction": 3.07}, "bader_charges": {"O186": -0.98, "Ru47": 0.34, "Ru45": 0.25, "Ru31": 0.24, "Ru34": 0.24}, "their_changes_from_the_clean_stack": {"Ru47": 0.27, "Ru45": 0.26, "Ru31": 0.26, "Ru34": 0.25}, "spin_on_the_near_atoms_muB": 0.0, "shift_of_the_oxide's_bands_eV_by_distance_from_that_interface": {"5 Å": -0.06, "8 Å": -0.05, "11 Å": -0.03, "14 Å": -0.01, "17 Å": 0.0}}, "PBEsol": {"oxide_edges_nearest_the_defect_in_the_clean_stack_eV": {"valence": -2.84, "conduction": 2.79}, "bader_charges": {"O186": -0.94, "Ru47": 0.32, "Ru45": 0.23, "Ru31": 0.23, "Ru34": 0.23}, "their_changes_from_the_clean_stack": {"Ru47": 0.26, "Ru45": 0.24, "Ru31": 0.24, "Ru34": 0.24}, "spin_on_the_near_atoms_muB": 0.0, "shift_of_the_oxide's_bands_eV_by_distance_from_that_interface": {"5 Å": -0.05, "8 Å": -0.05, "11 Å": -0.03, "14 Å": -0.01, "17 Å": 0.0}}}, "run_times": ["survey of an interstitial's places with the learned potential PET-MAD (186 atoms): 44 s on 16 vCPUs (Intel Xeon).", "search of the defect's forms with the learned potential PET-MAD (186 atoms): 245 s on 16 vCPUs (AMD EPYC).", "relaxation with r²SCAN, 10 runs (185 to 186 atoms): 111 to 287 s each on 16 vCPUs (AMD EPYC, Intel Xeon).", "single point with r²SCAN, 4 runs (185 to 186 atoms): 195 to 1,027 s each on 16 vCPUs (AMD EPYC).", "relaxations with a learned potential, and not DFT (186 atoms): 6 s on one shared H100.", "single point with HSE06, 2 runs (185 to 186 atoms): 50 to 1,002 s each on one H200.", "single point with HSE06 (185 atoms): 47 s on one H100.", "single point with LAK, 2 runs (185 to 186 atoms): 747 to 2,244 s each on 16 vCPUs (AMD EPYC, Intel Xeon).", "single point with PBEsol, 2 runs (185 to 186 atoms): 274 to 635 s each on 16 vCPUs (AMD EPYC)."]}